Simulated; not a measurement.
{"formula": "Co3Al2Si3O12", "space_group": "Ia-3d", "property": "the elastic constants, and the bulk, shear and Young's moduli", "method": {"name": "small strains, starting from the crystal as relaxed in vdW-DF-cx", "program": "VASP 6.6.1", "run_in": "vdW-DF-cx", "as_run": ["VASP strained the relaxed crystal, in vdW-DF-cx."], "in_general": "The cell is strained slightly along each independent direction, its atoms are relaxed, and the elastic constants are read from the stresses, in the ground state's own method and magnetic order. The moduli are Hill's means for a dense polycrystal at 0 K. They say how a perfect crystal gives at first, and nothing of when it yields or breaks. Our DFT code, VASP or ABINIT gives the forces and stresses, and our own scripts fit the constants to them. Outside our DFT code they also relax the atoms, and they correct VASP's stress for its cutoff."}, "notes": ["VASP strained the relaxed crystal, in vdW-DF-cx."], "structure": {"cell": {"a": 11.449}, "sites": [["Co", "24c", 0.125, 0, 0.25], ["Al", "16a", 0, 0, 0], ["Si", "24d", 0.375, 0, 0.25], ["O", "96h", 0.0334, 0.0533, 0.6527]], "relaxed_in": "vdW-DF-cx", "starting_structure": "a measured one from the Crystallography Open Database"}, "values": {"bulk_modulus_in_GPa": 179, "shear_modulus_in_GPa": 88, "Young's_modulus_in_GPa": 226}, "notes_on_the_results": {"notes": ["Elastic constants in GPa (atoms relaxed under strains of about 1%): C₁₁ = 300, C₁₂ = 118, C₄₄ = 85.4.", "A polycrystal, by Hill's mean: bulk modulus 179 GPa, shear modulus 87.5 GPa, Young's modulus 226 GPa, Poisson's ratio 0.29."]}, "run_times": {"this_calculation": ["The learned potential PET-OMat, finite-difference Hessian to precondition DFT's relaxation, 3 runs (80 atoms): 17 to 34 s each on 4 vCPUs (AMD EPYC), summing to 80 s.", "VASP, vdW-DF-cx relaxation in a fixed cell for the elastic constants, 3 runs (80 atoms, 5×5×5 k-mesh, spin-polarised): from 43 min (2 steps) to 5.9 h (5 steps) on 32 vCPUs (AMD EPYC), summing to 12 h.", "Together these used 369 vCPU-hours."]}}